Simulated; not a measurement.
{"material": "amorphous Sr₀.₆Sc₀.₄O₁.₂ on 4H-SiC", "family": "amorphous insulators on GaN and silicon carbide", "design": {"channel": "4H-SiC", "host": "Sr", "guest": "Sc", "share": 0.4, "nitrogen": 0}, "what": "band alignment of amorphous Sr₀.₆Sc₀.₄O₁.₂ on 4H-SiC(0001)", "method": "The line-up is the mean of 10 stacks in r²SCAN, and the insulator's edges are the median of 6 vibrating cells in dielectric-dependent PBE0. All were quenched with the learned potential PET-MAD. The channel's edges are HSE06's, with spin–orbit coupling. The code is our DFT code, but for the channel's lattice and spin–orbit shift and the permittivity, which are VASP's. The interfaces are abrupt, with no interlayer. A stack has a gap if r²SCAN gives it over 0.3 eV at its one k-point. The others are averaged in, and the barriers are unsound if they are the majority. VASP is version 6.6.1, in our patched build r9 for the channel, and our patched build r10 for the permittivity. Stacks and cells of the glass are tested by their structures, with limits of our own, and those that fail are left out of the means. A stack fails if no chain of bonds leads through its insulator, if it holds a molecule of N₂, or if it partly crystallised. A cell of the glass fails for either of the last two reasons, and also counts as partly crystallised if neighbouring cations' bond-order vectors q₆ overlap by over 0.5 on average. One with a bond between two anions is also run in r²SCAN on 2×2×2 k-points, and fails unless it has a gap of at least 0.5 eV there. Any that fail several tests are counted under only one. The method's own check against measurements was made without these tests. PET-MAD gives forces in two ways, as the gradient of its energy and by a quicker direct prediction, which needn't agree with it. The glass alone was quenched with the gradient. The stacks, and the glasses in the method's own check against measurements, were quenched with the direct forces. On average, the middles of the stacks' films are 82% as dense as the glass. The optical permittivity is from r²SCAN in VASP.", "check_against_measurements": {"summary": "Barriers for holes were compared with 18 photoemission values from three groups, mostly of simple oxides on GaN. A change of insulator within one group's values was 0.63 eV off, against 1.03 eV for predicting no change, but among the metal oxides alone it was hardly better than predicting no change. Barriers for electrons failed the same check (1.6 eV off, no better than no change), and oxynitrides, the interface's own dipole and the other properties are unchecked.", "properties": {"barrier for holes": {"bar": "missed, with an error in a change of 0.63 eV, where 0.5 was allowed and predicting no change gives 1.03", "least_change_taken_as_resolved": "0.65 eV"}}, "failed": {"barrier for electrons": "an error in a change of 1.63 eV, against a bar of 0.50 and 1.60 for predicting no change"}}, "known_limit": "Against 12 measured cases on GaN and SiC, ten of this method's conduction edges were within about 0.8 eV, as often high as low. MgO's was about 3 eV too low, and that of an oxide of Al and Ti 1.5 eV too high. So a change in the barrier for electrons between insulators was no better than predicting none.", "caveats": ["By our own rule, a cell is partly crystallised if its cations' strongest Bragg peak is over half a perfect crystal's. Glassy ones have 0.15 to 0.4 of it, and some lie between.", "The hybrid's gaps of these glasses can miss those of real films by about 2 eV either way. Silica's is 9.9 eV against a measured 8.9 (Afanas'ev and Stesmans, 2000), and MgO's barriers on GaN are 2.3 eV for holes and 0.1 for electrons, against a measured 1.2 and 2.8 (Supardan and colleagues, 2019)."], "percent_of_stacks_with_a_gap": 100.0, "channel_gap_ev": 3.137, "values": {"electron_barrier_ev": 0.384, "hole_barrier_ev": 1.746, "insulator_gap_ev": 5.267, "density_g_cm3": 4.047, "optical_permittivity": 3.456}, "standard_errors_of_sampling": {"electron_barrier_ev": 0.21, "hole_barrier_ev": 0.187, "insulator_gap_ev": 0.122, "density_g_cm3": 0.057, "optical_permittivity": 0.037}, "tests_of_the_structures": {"stacks": {"calculated": 10, "passed": 10}, "cells_of_the_glass": {"calculated": 6, "passed": 6}}, "definitions": "The barrier for holes is the channel's valence edge less the insulator's, and that for electrons is the insulator's conduction edge less the channel's. By our own rule, the glass's valence edge passes over one filled level for every 20 anions, which in oxides usually puts it 0.2 to 0.7 eV under the highest, and with nitrogen can put it further. Its conduction edge passes over up to as many empty levels that are spread over fewer than ten atoms.", "run_times": ["r²SCAN and HSE06 on the channel's crystal in our DFT code (8 atoms): 8 s on 16 vCPUs (Intel Xeon).", "melt and quench of the insulator on the channel with PET-MAD, 10 runs (279 atoms): 1,026 to 2,203 s each on 16 vCPUs (AMD EPYC).", "r²SCAN relaxation of the stack in our DFT code, 10 runs (375 atoms): 272 to 489 s each on 16 vCPUs (AMD EPYC, Intel Xeon).", "melt, quench and vibrations of the glass with PET-MAD, on its energy's gradient, 6 runs (99 atoms): 3,382 to 3,461 s each on 4 vCPUs (AMD EPYC).", "r²SCAN relaxation of the glass in our DFT code, 6 runs (99 atoms): 219 to 366 s each on 16 vCPUs (AMD EPYC, Intel Xeon).", "levels of the glass in our DFT code, once with HSE06 and twice with dielectric-dependent PBE0, 6 runs (99 atoms): 229 to 438 s each on 16 vCPUs (AMD EPYC, Intel Xeon)."]}